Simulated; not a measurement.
{"material": "Pm-3m ScAl₃(111) on P-3m1 NiTe₂(0001)", "family": "joints between two conductors", "design": {"substrate": "NiTe2", "film": "ScAl3", "fit": 1}, "method": "One abrupt interface between two stoichiometric slabs in vacuum, at 0 K, with the film strained to the substrate. Indices are on the axes of each space group's standard setting. Each crystal was relaxed beforehand in r²SCAN+rVV10 in VASP. The learned potential PET-MAD ranked its faces and endings, and with D3 chose the arrangement, and but for magnetic metals and some other magnets set the film's thinning and inner displacements and each slab's far face, which DFT holds as they are. r²SCAN+rVV10 in our DFT code (PAW, 480 eV, dipole correction) relaxed up to 6 Å on each side of the interface, and the same atoms of each slab alone, for up to three pairs of endings. The values are those of the pair with the highest work of separation less the cost of its two cuts, which is the potential's less what the bare slabs gain in DFT.", "check_against_measurements": {"summary": "The works were compared with published values for 30 pairs. The 6 pairs of solid elements, whose values rest on estimated surface energies, were 0.27 J/m² off (root mean square), but the 24 of a metal on a carbide, nitride or boride, mostly measured as liquid drops and then raised by 28% (the median by which the solid metals' calculated surface energies exceed their liquids' measured surface tensions), were 1.3 J/m² too high on average, and their differences hardly beat predicting none (1.15 against 1.26 J/m²). The work functions of 41 faces, nearly all of elements, were 0.31 eV off, and 0.11 eV too low on average. Works between other compounds, and the distance, are unchecked. About a fifth of the library was added after this comparison: most of its magnets, ordered alloys and semimetals, every crystal of over 24 atoms, and those with Pr, Nd or a noble gas.", "properties": {"work of separation": {"bar": "missed, with an error in a change of 1.18 J/m², against a bar of 0.45 and 1.44 for predicting no change", "least_change_taken_as_resolved": "1.45 J/m²"}, "contact potential": {"bar": "missed, with an error in a change of 0.41 eV, against a bar of 0.30 and 0.82 for predicting no change", "least_change_taken_as_resolved": "0.45 eV"}}}, "warnings": ["Nothing tests how far the two crystals would react in time, or whether this interface could be grown. Other faces, endings or oxygen contents can give very different values."], "substrate": {"formula": "NiTe2", "space_group": "P-3m1", "lattice_lengths_A": [3.849, 3.849, 5.288], "face": "(0001)", "cells_in_the_ending": 1, "outer_planes_before_relaxing": "Te, Ni at 1.3 Å, Te at 2.6 Å", "on_the_relaxed_bare_face": "each element's outermost atom lies at a depth of 0.0 Å for Te and 1.3 Å for Ni", "bare_work_function_eV": 4.69}, "film": {"formula": "ScAl3", "space_group": "Pm-3m", "lattice_lengths_A": [4.079, 4.079, 4.079], "face": "(111)", "cells_in_the_ending": 1, "outer_planes_before_relaxing": "ScAl₃, ScAl₃ at 2.4 Å", "on_the_relaxed_bare_face": "each element's outermost atom lies at a depth of 0.0 Å for Al and 0.2 Å for Sc", "note": "The lattice lengths are the unstrained crystal's, and the bare levels the strained film's.", "bare_work_function_eV": 4.37}, "fit": "4 cells of ScAl₃(111) on 9 of NiTe₂(0001), with [1-10] along [11-20], in 115.5 Å² and 161 atoms; the film is strained by +0.1% and +0.1% in the plane and +0.2% along its normal", "values": {"work_of_separation_J_per_m2": 1.24, "shortest_distance_across_A": 2.75, "contact_potential_eV": -0.32}, "standard_errors": {}, "definitions": {"work_of_separation_J_per_m2": "The energy to part the interface into two relaxed slabs, with the film still strained.", "shortest_distance_across_A": "The shortest distance between an atom of the substrate and one of the film.", "contact_potential_eV": "The film's work function less the substrate's, on the bare faces that join."}, "search": ["the learned potential PET-MAD, with D3's dispersion, relaxed 32 placings, and has a work of separation of 1.36 J/m² for this one", "NiTe₂ ends, before relaxing and in one cell of its face, in Te, Ni at 1.3 Å, Te at 2.6 Å", "ScAl₃ ends, before relaxing and in one cell of its face, in ScAl₃, ScAl₃ at 2.4 Å"], "other_endings": [], "bonding": "shortest distance across 2.75 Å (Al–Te, the film's atom first); contacts within 1.17 times their covalent radii and 0.7 Å of both atoms' shortest: Al–Te 7.8 per nm² at 2.75–2.88 Å, Sc–Te 5.2 per nm² at 2.87–3.11 Å, Sc–Ni 0.9 per nm² at 3.44 Å", "structure": {"cell_A": [[11.547, 0.0, 0.0], [-5.774, 10.0, 0.0], [0.0, 0.0, 38.4]], "symbols": "Te Ni Te Te Ni Te Te Ni Te Te Ni Te Te Ni Te Te Ni Te Te Ni Te Te Ni Te Te Ni Te Te Ni Te Te Ni Te Te Ni Te Te Ni Te Te Ni Te Te Ni Te Te Ni Te Te Ni Te Te Ni Te Te Ni Te Te Ni Te Te Ni Te Te Ni Te Te Ni Te Te Ni Te Te Ni Te Te Ni Te Te Ni Te Sc Al Al Al Sc Al Al Al Sc Al Al Al Sc Al Al Al Sc Al Al Al Sc Al Al Al Sc Al Al Al Sc Al Al Al Sc Al Al Al Sc Al Al Al Sc Al Al Al Sc Al Al Al Sc Al Al Al Sc Al Al Al Sc Al Al Al Sc Al Al Al Sc Al Al Al Sc Al Al Al Sc Al Al Al Sc Al Al Al", "substrate_atoms": 81, "positions_from_the_learned_potential_A": [[1.92, 1.11, 6.52], [5.77, 9.99, 7.84], [-0.0, 2.22, 9.12], [1.92, 1.11, 11.86], [0.0, 0.0, 13.16], [-0.0, 2.22, 14.46], [1.97, 1.09, 17.2], [5.77, 10.0, 18.43], [-0.04, 2.25, 19.68], [-0.0, 4.44, 6.52], [9.62, 3.33, 7.84], [-1.93, 5.55, 9.12], [-0.0, 4.44, 11.86], [-1.92, 3.33, 13.16], [-1.92, 5.56, 14.46], [0.03, 4.46, 17.09], [-1.92, 3.33, 18.33], [-1.92, 5.51, 19.68], [-1.92, 7.77, 6.52], [7.7, 6.66, 7.84], [-3.85, 8.88, 9.12], [-1.92, 7.78, 11.86], [-3.85, 6.67, 13.16], [-3.85, 8.89, 14.46], [-1.92, 7.84, 17.21], [7.69, 6.67, 18.43], [-3.86, 8.88, 19.95], [5.77, 1.11, 6.52], [-1.92, 9.99, 7.84], [3.85, 2.22, 9.12], [5.77, 1.11, 11.86], [3.85, 0.0, 13.16], [3.85, 2.22, 14.46], [5.73, 1.09, 17.21], [3.85, 0.0, 18.64], [3.85, 2.25, 19.94], [3.85, 4.44, 6.52], [1.93, 3.33, 7.84], [1.92, 5.55, 9.12], [3.85, 4.44, 11.86], [1.92, 3.33, 13.16], [1.92, 5.56, 14.46], [3.86, 4.45, 17.13], [1.93, 3.35, 18.43], [1.91, 5.55, 19.8], [1.92, 7.77, 6.52], [0.0, 6.66, 7.84], [-0.0, 8.88, 9.12], [1.92, 7.78, 11.86], [-0.0, 6.67, 13.16], [-0.0, 8.89, 14.46], [1.92, 7.79, 17.14], [0.01, 6.67, 18.43], [0.02, 8.88, 19.96], [9.62, 1.11, 6.52], [1.93, 9.99, 7.84], [7.7, 2.22, 9.12], [9.62, 1.11, 11.86], [7.7, 0.0, 13.16], [7.7, 2.22, 14.46], [9.63, 1.09, 17.09], [7.71, 0.0, 18.43], [7.75, 2.26, 19.69], [7.7, 4.44, 6.52], [5.77, 3.33, 7.84], [5.77, 5.55, 9.12], [7.7, 4.44, 11.86], [5.77, 3.33, 13.16], [5.77, 5.56, 14.46], [7.68, 4.46, 17.09], [5.78, 3.34, 18.43], [5.79, 5.55, 19.79], [5.77, 7.77, 6.52], [3.85, 6.66, 7.84], [3.85, 8.88, 9.12], [5.77, 7.78, 11.86], [3.85, 6.67, 13.16], [3.85, 8.89, 14.46], [5.78, 7.79, 17.13], [3.85, 6.67, 18.5], [3.85, 8.91, 19.79], [-4.8, 8.34, 31.8], [2.43, 5.86, 31.88], [5.28, 5.85, 31.88], [3.86, 8.32, 31.88], [9.63, 0.01, 29.42], [5.29, 7.5, 29.48], [2.43, 7.5, 29.48], [0.97, 0.02, 29.48], [3.86, 6.67, 27.1], [-3.36, 9.17, 27.11], [5.3, 9.17, 27.1], [6.75, 6.68, 27.1], [-4.81, 8.34, 24.76], [2.42, 5.84, 24.76], [5.3, 5.85, 24.75], [3.86, 8.34, 24.75], [3.86, 10.0, 22.44], [5.29, 7.5, 22.36], [2.43, 7.5, 22.36], [0.96, 0.07, 22.39], [0.97, 8.34, 31.8], [-3.34, 5.86, 31.88], [-0.49, 5.85, 31.88], [-1.91, 8.32, 31.88], [3.86, 0.01, 29.42], [-0.48, 7.5, 29.48], [-3.35, 7.5, 29.48], [6.74, 0.02, 29.48], [-1.91, 6.67, 27.1], [2.41, 9.17, 27.11], [-0.47, 9.17, 27.1], [0.98, 6.68, 27.1], [0.98, 8.34, 24.76], [-3.36, 5.84, 24.77], [-0.47, 5.84, 24.77], [-1.91, 8.37, 24.68], [3.86, 0.01, 22.12], [-0.51, 7.47, 22.39], [-3.32, 7.47, 22.39], [6.77, 0.06, 22.39], [-1.92, 3.34, 31.8], [5.32, 0.86, 31.88], [8.17, 0.85, 31.88], [6.75, 3.32, 31.88], [6.74, 5.01, 29.42], [8.18, 2.5, 29.48], [5.31, 2.5, 29.48], [-1.92, 5.02, 29.48], [6.75, 1.67, 27.1], [-0.47, 4.17, 27.11], [8.19, 4.17, 27.1], [9.64, 1.68, 27.1], [-1.91, 3.34, 24.74], [5.28, 0.83, 24.68], [8.19, 0.84, 24.77], [6.74, 3.34, 24.77], [6.73, 5.02, 22.44], [8.13, 2.48, 22.4], [5.36, 2.5, 22.38], [-1.91, 5.08, 22.39], [3.86, 3.34, 31.8], [-0.45, 0.86, 31.88], [2.4, 0.85, 31.88], [0.97, 3.32, 31.88], [0.97, 5.01, 29.42], [2.41, 2.5, 29.48], [-0.46, 2.5, 29.48], [3.86, 5.02, 29.48], [0.97, 1.67, 27.1], [5.3, 4.17, 27.11], [2.42, 4.17, 27.1], [3.86, 1.68, 27.1], [3.86, 3.35, 24.76], [-0.47, 0.84, 24.77], [2.44, 0.83, 24.68], [0.98, 3.34, 24.77], [0.99, 5.02, 22.44], [2.36, 2.5, 22.39], [-0.41, 2.48, 22.39], [3.86, 5.03, 22.36]], "relaxed_positions_A": [[1.92, 1.11, 6.52], [5.77, 9.99, 7.84], [-0.0, 2.22, 9.12], [1.92, 1.11, 11.86], [0.0, 0.0, 13.16], [0.0, 2.22, 14.46], [2.01, 1.07, 17.2], [5.79, 10.0, 18.39], [-0.01, 2.24, 19.67], [-0.0, 4.44, 6.52], [9.62, 3.33, 7.84], [-1.93, 5.55, 9.12], [0.0, 4.44, 11.86], [-1.92, 3.33, 13.16], [-1.92, 5.56, 14.46], [0.05, 4.44, 17.06], [-1.9, 3.32, 18.32], [-1.9, 5.5, 19.65], [-1.92, 7.77, 6.52], [7.7, 6.66, 7.84], [-3.85, 8.88, 9.12], [-1.92, 7.78, 11.86], [-3.85, 6.67, 13.16], [-3.85, 8.89, 14.46], [-1.9, 7.85, 17.2], [7.72, 6.64, 18.38], [-3.85, 8.86, 19.98], [5.77, 1.11, 6.52], [-1.92, 9.99, 7.84], [3.85, 2.22, 9.12], [5.77, 1.11, 11.86], [3.85, 0.0, 13.16], [3.85, 2.22, 14.46], [5.73, 1.06, 17.2], [3.87, -0.01, 18.67], [3.88, 2.25, 19.98], [3.85, 4.44, 6.52], [1.93, 3.33, 7.84], [1.92, 5.55, 9.12], [3.85, 4.44, 11.86], [1.92, 3.33, 13.16], [1.92, 5.56, 14.46], [3.87, 4.43, 17.14], [1.94, 3.33, 18.39], [1.91, 5.52, 19.81], [1.92, 7.77, 6.52], [0.0, 6.66, 7.84], [-0.0, 8.88, 9.12], [1.92, 7.78, 11.86], [0.0, 6.67, 13.16], [0.0, 8.89, 14.46], [1.95, 7.77, 17.15], [0.02, 6.65, 18.39], [0.05, 8.87, 19.99], [9.62, 1.11, 6.52], [1.93, 9.99, 7.84], [7.7, 2.22, 9.12], [9.62, 1.11, 11.86], [7.7, 0.0, 13.16], [7.7, 2.22, 14.46], [9.66, 1.07, 17.06], [7.73, -0.0, 18.39], [7.76, 2.24, 19.66], [7.7, 4.44, 6.52], [5.77, 3.33, 7.84], [5.77, 5.55, 9.12], [7.7, 4.44, 11.86], [5.77, 3.33, 13.16], [5.77, 5.56, 14.46], [7.71, 4.44, 17.04], [5.81, 3.33, 18.38], [5.84, 5.52, 19.78], [5.77, 7.77, 6.52], [3.85, 6.66, 7.84], [3.85, 8.88, 9.12], [5.77, 7.78, 11.86], [3.85, 6.67, 13.16], [3.85, 8.89, 14.46], [5.8, 7.77, 17.14], [3.87, 6.66, 18.52], [3.88, 8.93, 19.81], [-4.8, 8.35, 31.84], [2.43, 5.86, 31.92], [5.28, 5.85, 31.92], [3.86, 8.32, 31.92], [9.63, 0.01, 29.46], [5.29, 7.5, 29.52], [2.43, 7.5, 29.52], [0.97, 0.02, 29.52], [3.86, 6.67, 27.14], [-3.36, 9.17, 27.15], [5.3, 9.17, 27.14], [6.75, 6.68, 27.14], [-4.8, 8.34, 24.78], [2.43, 5.84, 24.79], [5.3, 5.84, 24.79], [3.86, 8.33, 24.78], [3.87, 9.99, 22.48], [5.3, 7.5, 22.38], [2.41, 7.51, 22.37], [0.95, 0.04, 22.42], [0.97, 8.35, 31.84], [-3.34, 5.86, 31.92], [-0.49, 5.85, 31.92], [-1.91, 8.32, 31.92], [3.86, 0.01, 29.46], [-0.48, 7.5, 29.52], [-3.35, 7.5, 29.52], [6.74, 0.02, 29.52], [-1.91, 6.67, 27.14], [2.41, 9.17, 27.15], [-0.47, 9.17, 27.14], [0.98, 6.68, 27.14], [0.98, 8.34, 24.79], [-3.36, 5.85, 24.8], [-0.46, 5.85, 24.8], [-1.91, 8.36, 24.71], [3.87, 0.0, 22.11], [-0.48, 7.46, 22.43], [-3.33, 7.46, 22.43], [6.79, 0.04, 22.43], [-1.92, 3.34, 31.84], [5.32, 0.86, 31.92], [8.17, 0.85, 31.92], [6.75, 3.32, 31.92], [6.74, 5.01, 29.46], [8.18, 2.5, 29.52], [5.31, 2.5, 29.52], [-1.92, 5.02, 29.52], [6.75, 1.67, 27.14], [-0.47, 4.17, 27.15], [8.19, 4.17, 27.14], [9.64, 1.68, 27.14], [-1.91, 3.34, 24.71], [5.29, 0.83, 24.71], [8.19, 0.83, 24.8], [6.74, 3.34, 24.8], [6.73, 5.01, 22.47], [8.12, 2.46, 22.38], [5.36, 2.51, 22.42], [-1.91, 5.1, 22.38], [3.86, 3.34, 31.84], [-0.45, 0.86, 31.92], [2.4, 0.85, 31.92], [0.97, 3.32, 31.92], [0.97, 5.01, 29.46], [2.41, 2.5, 29.52], [-0.46, 2.5, 29.52], [3.86, 5.02, 29.52], [0.97, 1.67, 27.14], [5.3, 4.17, 27.15], [2.42, 4.17, 27.14], [3.86, 1.68, 27.14], [3.86, 3.35, 24.78], [-0.47, 0.84, 24.8], [2.44, 0.83, 24.72], [0.98, 3.34, 24.8], [0.99, 5.01, 22.48], [2.37, 2.51, 22.42], [-0.39, 2.46, 22.38], [3.86, 5.01, 22.38]], "largest_force_eV_per_A": 0.015}, "run_times": ["structure search with the learned potential PET-MAD and D3 (161 atoms): 164 s on 16 vCPUs (AMD EPYC).", "r²SCAN+rVV10 relaxation of a slab in our DFT code, 3 runs (80 to 161 atoms): 55 to 361 s each on 16 vCPUs (AMD EPYC).", "r²SCAN+rVV10 single point of a slab in our DFT code, 3 runs (80 to 161 atoms): 31 to 525 s each on 16 vCPUs (AMD EPYC)."]}